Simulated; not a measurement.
{"formula": "MnPt9Ga2", "space_group": "P4/mmm", "property": "relaxed structure and formation energy", "method": {"name": "r²SCAN", "program": "our DFT code", "known_error": "On magnetic metals in our tests, it missed measured formation enthalpies by 0.08 eV per atom and volumes by 2% on average. Its competing phases and elements may have used any of our builds. Put on one zero, their energies agreed within 0.13 meV per atom in nine of ten, but about one magnetic run in fifty ended in another state."}, "notes": ["A learned potential took the relaxation's first steps, and DFT finished it. No distortion of lower symmetry was looked for, except any that an order of spins or orbitals brings, so the crystal may be unstable against one.", "The values with spin–orbit coupling rest on a further run, with no atom moved and the spins started along c. All the others leave it out. In our tests on six compounds, our DFT code and VASP differed by 0.01 eV per atom on average in the coupling's effect on the formation energy.", "The hull is built from a list of measured and predicted phases of these elements, in the same method. Most of those were relaxed by a learned potential and then loosely by DFT, which in a few left the potential's cell as it was.", "In our tests the cohesive energies of 22 transition metals missed by 0.4 eV per atom on average, and a compound carries its elements' errors in proportion.", "The states at the Fermi level are averaged over about 0.1 eV.", "A label such as Pt1 counts that element's sites, in the structure's order.", "The formation energy is relative to antiferromagnetic δ-Mn (lower in r²SCAN than its usual form), fcc Pt and α-Ga.", "Our list of phases has no other structure of this formula, so none was compared.", "r²SCAN can give a metal moments that are too large, or that the real one lacks, and can choose the wrong order."], "values": {"formation_energy_eV_per_atom": -0.468, "energy_above_hull_meV_per_atom": 23, "cohesive_energy_eV_per_atom": 5.47, "band_gap_eV": 0.0, "states_at_fermi_level_per_eV_per_atom": 0.79, "unenhanced_sommerfeld_coefficient_mJ_per_K2_per_mol_of_atoms": 1.87, "density_g_per_cm3": 18.05, "volume_Å3_per_atom": 14.95, "magnetic_order": "ferromagnetic", "kind_of_order_is_decided_in_this_method": true, "net_moment_μB_per_formula_unit": 4.68, "formation_energy_with_spin_orbit_eV_per_atom": -0.441, "band_gap_with_spin_orbit_eV": 0.0, "states_at_fermi_level_with_spin_orbit_per_eV_per_atom": 0.8, "dimensions_of_bonding": 3, "is_polar": false, "nearest_neighbours_Å": {"Pt–Ga": 2.76, "Pt–Pt": 2.76, "Mn–Pt": 2.77}, "neighbours": {"Mn": "12 Pt at 2.77 Å [cuboctahedron]", "Pt1": "4 Mn at 2.77 Å and 8 Pt at 2.77 Å [cuboctahedron]", "Pt2": "8 Pt (4 at 2.76 and 4 at 2.77 Å) and 4 Ga at 2.77 Å [cuboctahedron]", "Pt3": "8 Pt (4 at 2.76 and 4 at 2.77 Å) and 4 Ga at 2.77 Å [cuboctahedron]", "Pt4": "2 Ga at 2.76 Å, 8 Pt at 2.77 Å and 2 Mn at 2.77 Å [cuboctahedron]", "Ga": "12 Pt (4 at 2.76 and 8 at 2.77 Å) [cuboctahedron]"}, "shortest_distances_of_other_pairs_Å": {"Mn–Ga": 3.91, "Mn–Mn": 3.91, "Ga–Ga": 3.91}, "lowest_mixture_of_other_formulas": [{"formula": "Pt3Ga", "space_group": "P4/mbm", "share_of_atoms": 0.667, "formation_energy_eV_per_atom": -0.48, "structure_is_from": "the Materials Project"}, {"formula": "MnPt3", "space_group": "Pm-3m", "share_of_atoms": 0.333, "formation_energy_eV_per_atom": -0.515, "structure_is_from": "the Materials Project"}], "energy_above_that_mixture_meV_per_atom": 23}, "structure": {"cell": {"a": 3.911, "c": 11.728}, "sites": [["Mn", "1a", 0, 0, 0], ["Pt", "1c", 0.5, 0.5, 0], ["Pt", "2e", 0, 0.5, 0.5], ["Pt", "2h", 0.5, 0.5, 0.3341], ["Pt", "4i", 0, 0.5, 0.1672], ["Ga", "2g", 0, 0, 0.3331]], "relaxed_in": "r²SCAN", "before_relaxation": {"source": "a calculated one from the Alexandria database", "space_group": "P4/mmm", "cell": {"a": 3.944, "c": 11.8}, "sites": [["Mn", "1a", 0, 0, 0], ["Pt", "1c", 0.5, 0.5, 0], ["Pt", "2e", 0, 0.5, 0.5], ["Pt", "2h", 0.5, 0.5, 0.3333], ["Pt", "4i", 0, 0.5, 0.1656], ["Ga", "2g", 0, 0, 0.3326]]}}, "notes_on_the_results": {"notes": ["The relaxed crystal is itself among the listed phases, one from Alexandria."]}, "run_times": {"relaxation_and_ground_state": ["The learned potential PET-OMat, first guess at the structure, which DFT may not use (12 atoms): 10 s on 4 vCPUs (AMD EPYC).", "Our DFT code, r²SCAN single point, 2 runs (12 atoms, spin-polarised): 15 s (50 k-points) and 20 s (256 k-points, light settings) on 4 vCPUs (AMD EPYC).", "Our DFT code, r²SCAN single point, 9 runs (spin-polarised): from 18 s (12 atoms, 648 k-points) to 83 s (48 atoms, 64 k-points, light settings) on 16 vCPUs (AMD EPYC), summing to 4.5 min.", "Our DFT code, r²SCAN relaxation (12 atoms, 196 k-points, spin-polarised, 5 steps): 16 s on 16 vCPUs (AMD EPYC).", "Our DFT code, r²SCAN single point with band energies (12 atoms, 648 k-points, bands at 126 k-points, spin-polarised): 26 s on 16 vCPUs (AMD EPYC).", "Our DFT code, r²SCAN single point with density of states (12 atoms, 128 k-points, 1,024-point k-mesh for the density of states, spin-polarised): 19 s on 16 vCPUs (AMD EPYC).", "Our DFT code, r²SCAN+SOC single point with density of states (12 atoms, 128 k-points, 1,024-point k-mesh for the density of states): 53 s on 16 vCPUs (AMD EPYC).", "Together these used 1.7 vCPU-hours."]}}